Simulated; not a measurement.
{"formula": "La2GaAs", "space_group": "Cmcm", "property": "a calculation that gave no result", "of": {"calculation": "a core-hole calculation", "settings": {"element": "La"}}, "method": {"name": "a core-hole calculation in r²SCAN, for the crystal as relaxed in r²SCAN+rVV10", "program": "VASP 6.6.1"}, "structure": {"cell": {"a": 4.446, "b": 24.621, "c": 4.284}, "sites": [["La", "4c", 0, 0.0659, 0.25], ["La", "4c", 0, 0.3117, 0.25], ["Ga", "4c", 0, 0.4681, 0.25], ["As", "4c", 0, 0.1886, 0.25]], "relaxed_in": "r²SCAN+rVV10", "starting_structure": "a calculated one from the Alexandria database"}, "ground_state": {"method": "r²SCAN+rVV10", "program": "our DFT code", "energy_above_hull_meV_per_atom": 24, "magnetic_order": "none"}, "notes_on_the_results": {"notes": ["The electrons did not reach self-consistency."]}, "run_times": {"this_calculation": ["VASP, r²SCAN ground state with its core levels (8 atoms, 384 k-points): 5.0 min on 16 vCPUs (Intel Xeon).", "VASP, r²SCAN ΔSCF core-level binding energy from a ground state and a core-hole run, with its SCF unconverged (72 atoms, 16 k-points): 7.6 h on 16 vCPUs (AMD EPYC).", "Together these used 123 vCPU-hours."]}}